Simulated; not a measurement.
{"formula": "C6H20CuNiO16", "space_group": "P-1", "property": "magnetic ground state among collinear orders", "method": {"name": "r²SCAN+U+rVV10 (U = 2.4 eV on Ni)", "program": "dft", "known_error": "On oxides and halides with a U in our tests, it told rightly whether a magnet has a net moment or is an antiferromagnet in 158 of 184, missed measured ordered moments by 0.3 μB on average, and gave an order to 10 of 11 that really have none. Its competing phases and elements may have used any of our builds. Put on one zero, their energies agreed within 0.13 meV per atom in nine of ten, but about one magnetic run in fifty ended in another state."}, "notes": ["The moments are spins alone, and a site's is that within a sphere whose radius is about 0.4 of its atom's shortest bond.", "A label such as O2 counts that element's sites, in the structure's order.", "r²SCAN binds monovalent Cu in oxides too weakly against divalent Cu and the metal, by about 0.1 eV for each Cu atom in our test against measurement. So it makes Cu₂O unstable against CuO and Cu, though the real one is stable."], "caution": "Some of these results are doubtful; see the notes after them.", "structure": {"cell": {"a": 5.135, "b": 7.437, "c": 10.06, "alpha": 107.08, "beta": 97.59, "gamma": 97.21}, "sites": [["Cu", "1a", 0, 0, 0], ["Ni", "1b", 0, 0, 0.5], ["H", "2i", 0.1618, 0.5456, 0.3153], ["H", "2i", 0.2268, 0.9804, 0.7352], ["H", "2i", 0.2539, 0.9628, 0.2848], ["H", "2i", 0.2657, 0.3422, 0.6785], ["H", "2i", 0.2832, 0.4841, 0.1564], ["H", "2i", 0.2782, 0.2851, 0.8838], ["H", "2i", 0.308, 0.8039, 0.6273], ["H", "2i", 0.3393, 0.3112, 0.5255], ["H", "2i", 0.403, 0.8534, 0.3753], ["H", "2i", 0.4828, 0.177, 0.9443], ["C", "2i", 0.1221, 0.6261, 0.8654], ["C", "2i", 0.1558, 0.4278, 0.2199], ["C", "2i", 0.2934, 0.2783, 0.2586], ["O", "2i", 0.1637, 0.8808, 0.6422], ["O", "2i", 0.1971, 0.789, 0.9592], ["O", "2i", 0.2317, 0.8923, 0.3527], ["O", "2i", 0.2524, 0.1065, 0.1764], ["O", "2i", 0.2711, 0.5034, 0.845], ["O", "2i", 0.2936, 0.2452, 0.5929], ["O", "2i", 0.3024, 0.1595, 0.8897], ["O", "2i", 0.457, 0.3319, 0.3722]], "relaxed_in": "r²SCAN+U+rVV10 (U = 2.4 eV on Ni)", "starting_structure": "a measured one from the Crystallography Open Database"}, "values": {"magnetic_order": "ferromagnetic", "kind_of_order_is_decided_in_this_method": false, "net_moment_μB_per_formula_unit": 3.0, "magnetisation_T": 0.098, "site_moments_μB": {"Cu": 0.71, "Ni": 1.74, "O2": 0.05, "O4": 0.05}, "list_of_orders": [{"order": "spins opposed in none of the Cu–Ni pairs at 5.03 Å, none of the Cu–Cu pairs at 5.14 Å and all at 7.44 Å", "energy_meV_per_magnetic_atom": -0.1}, {"order": "spins opposed in none of the Cu–Ni pairs at 5.03 Å, all of the Cu–Cu pairs at 5.14 Å and none at 7.44 Å", "energy_meV_per_magnetic_atom": 0.0}, {"order": "spins opposed in half of the Cu–Ni pairs at 5.03 Å, none of the Cu–Cu pairs at 5.14 Å and none at 7.44 Å", "energy_meV_per_magnetic_atom": 0.0}, {"order": "spins opposed in all of the Cu–Ni pairs at 5.03 Å, all of the Cu–Cu pairs at 5.14 Å and none at 7.44 Å", "energy_meV_per_magnetic_atom": 0.0}, {"order": "Cu opposed to Ni (spins opposed in all of the Cu–Ni pairs at 5.03 Å, none of the Cu–Cu pairs at 5.14 Å and none at 7.44 Å)", "energy_meV_per_magnetic_atom": 0.0}, {"order": "parallel spins", "energy_meV_per_magnetic_atom": 0}]}, "ground_state": {"method": "r²SCAN+U+rVV10", "program": "dft", "energy_above_hull_meV_per_atom": 46}, "notes_on_the_results": {"notes": ["By their coarse meshes of k-points, the list's energies can be several meV off.", "The lowest orders that were compared lie within 1 meV per magnetic atom of each other, so in this method the crystal would order only below about 10 K, if at all, unless other pairs of spins couple more strongly.", "The magnetic order is undecided, since the lowest states are too close to rank with confidence. One of them has opposed spins and no net moment, and the values are for another.", "No state is clearly lower than this one, of those found from 13 collinear starts. The list's distances and energies, per Cu or Ni atom, are from rougher runs with fewer k-points, on the structure relaxed from parallel spins. With the full k-points, and relaxed only where that promised a gain, the best other state lies 0.1 meV per Cu or Ni atom lower. That is so slight that parallel spins are shown by convention. In the rougher runs, an opposed order at 0.0 meV per Cu or Ni atom has a gap in r²SCAN+U+rVV10 that is 0.07 eV wider than parallel spins'. The list leaves out further states, from 0.0 up.", "The crystal has moments on Cu, which has no U, and in our tests on such compounds the gap in r²SCAN+U+rVV10 was typically a third of HSE06's."]}}